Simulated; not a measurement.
{"formula": "Y3Fe5O12", "space_group": "Ia-3d", "property": "relaxed structure and ground state", "method": {"name": "HSEsol", "program": "dft", "in_general": "The crystal is relaxed with density functional theory in a plane-wave PAW code, using HSEsol, a hybrid of PBEsol with a quarter of exact exchange at short range, with spin. DFT starts from a learned potential's guess (PET-MAD or PET-OMat) where that lies near the starting structure, and from the starting structure too where the guess goes far. A few collinear magnetic orders are tried wherever a moment survives, and the relaxation keeps the starting symmetry unless such an order lowers it. All this is at 0 K, for perfectly ordered crystals, without zero-point energy, spin–orbit coupling, a Hubbard U or long-range dispersion forces. Here r²SCAN relaxes each crystal first and searches its magnetic orders. HSEsol then relaxes it again on a coarser k-mesh, and its energy is corrected to the usual mesh by the change that r²SCAN shows between the two. In HSE06, where we tested it, that leaves an error of about 2 meV per atom in an insulator, and up to 20 in a metal. Where both functionals give a crystal no moments and a gap of over 0.15 eV, and r²SCAN shows that the coarser mesh displaces its structure, that is corrected in the same way.", "caveats": ["HSEsol keeps HSE06's screening length, which HSE06's authors chose partly by its agreement with 13 solids' measured band gaps, and this crystal may have been among them."]}, "structure": {"cell": {"a": 12.258}, "sites": [["Y", "24c", 0.125, 0, 0.25], ["Fe", "16a", 0, 0, 0], ["Fe", "24d", 0.375, 0, 0.25], ["O", "96h", 0.027, 0.0569, 0.6506]], "relaxed_in": "HSEsol", "starting_structure": "a measured one from the Crystallography Open Database", "before_relaxation": {"space_group": "Ia-3d", "cell": {"a": 12.375}, "sites": [["Y", "24c", 0.125, 0, 0.25], ["Fe", "16a", 0, 0, 0], ["Fe", "24d", 0.375, 0, 0.25], ["O", "96h", 0.0269, 0.057, 0.6501]]}}, "values": {"volume_Å3_per_atom": 11.51, "density_g_per_cm3": 5.32, "formation_energy_eV_per_atom": -2.594, "band_gap_eV": 3.07, "least_direct_gap_eV": 3.19, "magnetic_order": "ferrimagnetic", "net_spin_moment_μB_per_formula_unit": 5.0, "largest_atomic_spin_moment_μB": 3.99}, "measured": ["Measured at an unlisted temperature: a = 12.375 Å (Nakatsuka et al., Acta Crystallographica B, 1995; COD 2101364). The relaxed volume is 2.8% smaller. In the measured cell, the relaxed fractional coordinates put every atom within 0.01 Å of its measured place."], "notes_on_the_results": {"notes": ["Relaxed Y₃Fe₅O₁₂: space group Ia-3d, 80 atoms in the primitive cell, 11.51 Å³ per atom, 5.32 g/cm³", "Neighbours: Y has 8 O (4 at 2.33 and 4 at 2.41 Å). Fe1 has 6 O at 2.00 Å [FeO₆ octahedron, angles 84 to 96°]. Fe2 has 4 O at 1.85 Å [FeO₄ tetrahedron, angles 99 to 115°]. O has 2 Fe at 1.85 and 2.00 Å (126° apart) and 2 Y at 2.33 and 2.41 Å. The shortest Y–Fe distance is 3.06 Å, Fe–Fe 3.43 Å and Y–Y 3.75 Å.", "Formation energy: −2.594 eV per atom, from hcp Y (space group P6_3/mmc, ferromagnetic in the lowest state that our search found in HSEsol, unlike the real metal), ferromagnetic bcc Fe (space group Im-3m) and O₂ molecules.", "Magnetism: undecided, since a doubled cell would be over our limit of 80 atoms, and so no order that alternates from cell to cell was tried. The results here are for the lowest order that was found without doubling the cell, which is ferrimagnetic, with a net moment of 5.00 μB per formula unit (μ₀M = 0.253 T). That doubt is from r²SCAN's search. Spins are opposed in all of the Fe1–Fe2 pairs at 3.43 Å and in none of the Fe2–Fe2 pairs at 3.75 Å. The moments within atomic spheres, whose radii are about 0.4 of each atom's shortest bond and so grow with it, are Fe1 −3.99, Fe2 3.71, O 0.07 μB. r²SCAN searched the magnetic orders from 78 collinear starts, and its best with opposed spins was then relaxed in HSEsol, as were parallel spins. In HSEsol it lies 199 meV per Fe below them. In r²SCAN itself, the best order with opposed spins lies 280 meV per Fe below parallel spins.", "r²SCAN had relaxed the crystal to 11.78 Å³ per atom.", "Band gap (HSEsol): 3.07 eV, from the top of the valence bands at Γ in the majority spin to the bottom of the conduction bands at Γ in the other. The least direct gap within one spin is 3.19 eV, at Γ. On this structure r²SCAN's gap is 1.45 eV, and its least direct gap within one spin is 1.59 eV."]}, "run_times": {"this_calculation": ["The learned potential PET-OMat, first guess at the structure, which DFT may not use (80 atoms): 10 s on 4 vCPUs (Intel Xeon).", "r²SCAN single point, 83 runs (80 atoms): from 16 s (3×3×3 k-mesh, light settings) to 8.5 min (3×3×3 k-mesh, spin-polarised, light settings) on 16 vCPUs, summing to 3.3 h.", "r²SCAN single point, 2 runs (80 atoms, 2 k-points, spin-polarised): 1.8 min each on 4 vCPUs (Intel Xeon).", "r²SCAN relaxation, 2 runs (80 atoms, 3×3×3 k-mesh, spin-polarised): 2.8 min (5 steps) and 3.7 min (6 steps) on 16 vCPUs (AMD EPYC).", "HSEsol single point, 5 runs (80 atoms, spin-polarised): from 6.7 min (2×2×2 k-mesh) to 12 min (2 k-points) on 32 vCPUs, summing to 54 min.", "PBEsol+U single point, 2 runs (80 atoms, 2×2×2 k-mesh, spin-polarised): 2.2 to 2.4 min each on 4 vCPUs (Intel Xeon).", "HSEsol relaxation, 2 runs (80 atoms, 2 k-points, spin-polarised, 5 steps): 34 to 35 min each on 32 vCPUs (Intel Xeon).", "r²SCAN single point with band energies, 3 runs (80 atoms, 4×4×4 k-mesh, spin-polarised): from 3.0 min (bands at 2 k-points) to 3.6 min (bands at 8 k-points) on 16 vCPUs (Intel Xeon), summing to 9.9 min.", "Together these used 123 vCPU-hours."]}}